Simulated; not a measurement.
{"formula": "BaRh2Cu", "space_group": "R-3m", "property": "relaxed structure and formation energy", "method": {"name": "r²SCAN", "program": "dft", "known_error": "On alloys and other crystals with few anions or none in our tests, it missed measured formation enthalpies by 0.05 eV per atom and volumes by 1.5% on average. Its competing phases and elements may have used any of our builds. Put on one zero, their energies agreed within 0.13 meV per atom in nine of ten, but about one magnetic run in fifty ended in another state."}, "notes": ["A learned potential took the relaxation's first steps, and DFT finished it. No distortion of lower symmetry was looked for, except any that an order of spins or orbitals brings, so the crystal may be unstable against one.", "The hull is built from a list of measured and predicted phases of these elements, in the same method. Most of those were relaxed by a learned potential and then loosely by DFT, which in a few left the potential's cell as it was.", "In our tests the cohesive energies of 22 transition metals missed by 0.4 eV per atom on average, and a compound carries its elements' errors in proportion.", "The states at the Fermi level are averaged over about 0.1 eV.", "The formation energy is relative to bcc Ba, fcc Rh and fcc Cu."], "structure": {"cell": {"a": 4.378, "c": 16.408}, "sites": [["Ba", "3a", 0, 0, 0], ["Rh", "6c", 0, 0, 0.1792], ["Cu", "3b", 0, 0, 0.5]], "relaxed_in": "r²SCAN", "before_relaxation": {"source": "a calculated one from the Alexandria database", "space_group": "R-3m", "cell": {"a": 4.429, "c": 16.663}, "sites": [["Ba", "3a", 0, 0, 0], ["Rh", "6c", 0, 0, 0.1804], ["Cu", "3b", 0, 0, 0.5]]}}, "values": {"formation_energy_eV_per_atom": -0.134, "energy_above_hull_meV_per_atom": 13, "cohesive_energy_eV_per_atom": 4.34, "band_gap_eV": 0.0, "states_at_fermi_level_per_eV_per_atom": 0.9, "unenhanced_sommerfeld_coefficient_mJ_per_K2_per_mol_of_atoms": 2.13, "density_g_per_cm3": 7.44, "volume_Å3_per_atom": 22.7, "magnetic_order": "none", "list_of_orders": [{"order": "spins opposed in all of the Rh–Rh pairs at 5.65 Å (0.2 μB on Rh)", "energy_meV_per_magnetic_atom": -4.3}, {"order": "parallel spins (0.2 μB on Rh)", "energy_meV_per_magnetic_atom": -4.3}, {"order": "no moments", "energy_meV_per_magnetic_atom": 0}], "dimensions_of_bonding": 3, "is_polar": false, "nearest_neighbours_Å": {"Rh–Cu": 2.54, "Ba–Rh": 2.94}, "neighbours": {"Ba": "8 Rh (2 at 2.94 and 6 at 3.58 Å, the nearest two 180° apart) and 6 Cu at 3.72 Å", "Rh": "3 Cu at 2.54 Å, 3 Rh at 2.56 Å and 4 Ba (1 at 2.94 and 3 at 3.58 Å)", "Cu": "6 Rh at 2.54 Å and 6 Ba at 3.72 Å [distorted icosahedron]"}, "lowest_mixture_of_other_formulas": [{"formula": "Ba2Rh3", "space_group": "Cmce", "share_of_atoms": 0.625, "formation_energy_eV_per_atom": -0.202, "structure_is_from": "OQMD"}, {"formula": "Cu", "share_of_atoms": 0.25}, {"formula": "Rh", "share_of_atoms": 0.125}], "energy_above_that_mixture_meV_per_atom": -8}, "notes_on_the_results": {"notes": ["The crystal lies 13 meV per atom above another structure of this formula, one from Alexandria in space group R3m. That structure has a formation energy of −0.147 eV per atom and 22.6 Å³ per atom, and is listed with 4 atoms in its primitive cell. On its own mesh of k-points, that structure's gap is zero in r²SCAN.", "This is the lowest state found from nine collinear starts. The list's distances and energies, per Rh, are from rougher runs with fewer k-points, on the structure relaxed from parallel spins. With the two compared states relaxed and with the full k-points, this state lies 0.2 meV per Rh below parallel spins."]}, "run_times": {"relaxation_and_ground_state": ["The learned potential PET-MAD, first guess at the structure, which DFT may not use (4 atoms): 12 s on 4 vCPUs (AMD EPYC).", "r²SCAN single point, 11 runs: from 4 s (4 atoms, 320 k-points, light settings) to 26 s (8 atoms, 160 k-points, spin-polarised, light settings) on 4 vCPUs (AMD EPYC), summing to 2.0 min.", "r²SCAN single point, 3 runs (8 atoms, spin-polarised): from 11 s (256 k-points, light settings) to 16 s (1,352 k-points) on 16 vCPUs (AMD EPYC), summing to 43 s.", "r²SCAN relaxation (4 atoms, 500 k-points, 5 steps): 8 s on 4 vCPUs (AMD EPYC).", "r²SCAN relaxation, 3 runs (4 atoms): from 9 s (2,704 k-points, 3 steps) to 23 s (2,704 k-points, spin-polarised, 5 steps) on 16 vCPUs (AMD EPYC), summing to 43 s.", "r²SCAN single point with band energies (4 atoms, 675 k-points, bands at 264 k-points): 16 s on 4 vCPUs (AMD EPYC).", "Together these used 34 vCPU-minutes."]}}